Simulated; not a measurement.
{"formula": "Ca2Co3Rh2B4", "space_group": "Fmmm", "property": "plasma frequency and Fermi velocity", "method": {"name": "r²SCAN", "program": "The DFT code and BoltzTraP2 26.3.1", "known_error": "In our tests on 28 metals, its plasma frequencies missed the measured ones by 13% in the median and were mostly too high, most of all in the magnets Fe and FeSn, at 1.7 and 2.6 times the measured."}, "notes": ["BoltzTraP2 interpolated the bands from 766 irreducible k-points. The sums over the Fermi surface are at 300 K, without spin–orbit coupling. The plasma frequency is Drude's, unscreened. All electrons are taken to have one mean free path λ, which isn't calculated. Correlations that make electrons heavier are left out.", "The remaining notes are on the crystal's structure and ground state.", "r²SCAN puts the magnetic metals Cr, Fe and Co too low in energy beside many of their compounds, so one that has been made can seem unstable, most of all where that element is among its competing phases."], "structure": {"cell": {"a": 5.252, "b": 9.326, "c": 10.774}, "sites": [["Ca", "8i", 0, 0, 0.3567], ["Co", "4a", 0, 0, 0], ["Co", "8f", 0.25, 0.25, 0.25], ["Rh", "8e", 0.25, 0.25, 0], ["B", "16m", 0, 0.1539, 0.1367]], "relaxed_in": "r²SCAN", "starting_structure": "a calculated one from the Open Quantum Materials Database"}, "values": {"plasma_frequency_eV": 3.04, "rms_fermi_velocity_1e5_m_per_s": 3.2, "resistivity_times_mean_free_path_1e-16_ohm_m2": 19.1, "lowest_plasma_frequency_eV": 2.54, "highest_plasma_frequency_eV": 3.68, "resistivity_times_mean_free_path_along_best_axis_1e-16_ohm_m2": 13.9, "resistivity_times_mean_free_path_along_worst_axis_1e-16_ohm_m2": 24.6}, "ground_state": {"method": "r²SCAN", "program": "dft", "energy_above_hull_meV_per_atom": 51, "magnetic_order": "none"}, "notes_on_the_results": {"notes": ["The plasma frequency is 3.68 eV along c, 2.78 along a and 2.54 along b, with a root mean square of 3.04. On their own k-mesh, these sums have 0.41 states per eV and atom at the Fermi level.", "The resistivity times λ is 13.9 × 10⁻¹⁶ Ω m² along c, 22.2 along a and 24.6 along b, with a harmonic mean of 19.1."]}, "run_times": {"this_property": ["r²SCAN single point with band energies, 5 runs (11 atoms, 360 k-points): from 8 s (bands at 115 k-points) to 17 s (bands at 766 k-points) on 16 vCPUs (AMD EPYC), summing to 59 s.", "BoltzTraP2, band interpolation and Boltzmann transport, 3 runs (11 atoms, 5 bands): from 4 s (115 irreducible k-points) to 7 s (766 irreducible k-points) on 4 vCPUs (AMD EPYC), summing to 15 s.", "Together these used 17 vCPU-minutes."]}}